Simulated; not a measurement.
{"formula": "RbBaFe2Br8", "space_group": "P-1", "property": "Bader charges", "method": {"name": "r²SCAN+U+rVV10 (U = 2.5 eV on Fe), with Bader's analysis of the density", "program": "our DFT code", "known_error": "In our tests on over 100 crystals, our DFT code's and VASP's mean charges of an element differed by 0.01 e in the median, and by about 0.3 e at most, in perchlorates, where our DFT code's match a calculation with all the electrons."}, "notes": ["A Bader charge is not an oxidation state: in a salt it's usually smaller, and in an alloy it also counts how the atoms share the space.", "Our own script averages the atoms' charges, and gives any maximum of the density on a bond between two like atoms of a non-metal or metalloid to those atoms.", "Electrons between the atoms, as in an electride, count as an atom's unless the density has a maximum there.", "The remaining notes are on the crystal's structure and ground state.", "r²SCAN+U+rVV10 can choose the wrong magnetic order, or give one to a crystal that really has none.", "With a U, an order of the d orbitals can distort a crystal far more than it really does."], "caution": "The crystal's structure or ground state is in some doubt; see the notes after the results.", "values": {"mean_charges_e": {"Rb": 0.89, "Ba": 1.61, "Fe": 1.31, "Br": -0.64}, "mean_basin_volumes_Å3": {"Rb": 31.8, "Ba": 28.2, "Fe": 13.2, "Br": 38.5}}, "structure": {"cell": {"a": 5.717, "b": 6.634, "c": 11.549, "alpha": 86.06, "beta": 83.07, "gamma": 65.73}, "sites": [["Rb", "1a", 0, 0, 0], ["Ba", "1f", 0.5, 0, 0.5], ["Fe", "2i", 0.0586, 0.4404, 0.2594], ["Br", "2i", 0.0078, 0.8873, 0.6671], ["Br", "2i", 0.2785, 0.5114, 0.405], ["Br", "2i", 0.3145, 0.3424, 0.0776], ["Br", "2i", 0.3231, 0.2311, 0.763]], "relaxed_in": "r²SCAN+U+rVV10 (U = 2.5 eV on Fe)", "starting_structure": "a calculated one from the Alexandria database"}, "ground_state": {"method": "r²SCAN+U+rVV10", "program": "our DFT code", "energy_above_hull_meV_per_atom": 84, "magnetic_order": "antiferromagnetic", "kind_of_order_is_decided_in_this_method": false}, "notes_on_the_results": {"notes": ["The remaining notes are on the crystal's structure and ground state.", "The crystal's relaxation began in space group P-3 with 12 atoms in the primitive cell, and didn't keep that symmetry.", "The magnetic order is undecided, since the lowest states are too close to rank with confidence.", "The ground state's Fermi level lies about 0.2 eV above a gap of about 0.8 eV, with 2 electrons between them for every 24 atoms, and about 0.1 eV below a gap of about 1.6 eV, with 2 holes between them for every 24 atoms.", "The crystal comes out as a metal with its U, which suits insulators: a U favours moments, and an order of charges or orbitals that would open a gap can be missed."]}, "run_times": {"this_property": ["Our DFT code, r²SCAN+U+rVV10 single point with Bader charges (24 atoms, 126 k-points, spin-polarised): 12 min on 16 vCPUs (Intel Xeon)."]}}